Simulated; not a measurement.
{"material": "amorphous Al₇₄B₂₆ oxynitride with 22% N", "family": "silicate glasses and oxynitrides", "design": {"base": "Al", "second": "B", "second_percent": 26, "third": null, "third_percent": 0, "fourth": null, "fourth_percent": 0, "nitrogen": 22}, "nominal_atomic_percent": {"Al": 31.47, "B": 11.06, "N": 12.64, "O": 44.83}, "method": "One cell of this glass, which learned potentials quenched from the melt and DFT then relaxed. One cell's values scatter about the glass's. Springs kept the hot anions from pairing. So fast a quench leaves more disorder than a real glass has, and the composition may really crystallise or unmix. VASP then calculated the cells in r²SCAN+rVV10 at one k-point, without spin. A cell counts as relaxed if no force is over 0.15 eV/Å. A learned potential proposes how the ions follow a strain or a field, and directions in which it slides are pinned. That can leave one cell's modulus a fifth too high. The moduli are Voigt's averages, an upper bound. Neighbours are counted within 1.32 times the cation's usual distance to its three nearest anions, and their means are over the cations. The mean bond length averages each kind of bond's median. The formation energy is from the elements' crystals and molecules, whose runs had their own cutoff and k-meshes, with no correction. The electrons' responses are plain r²SCAN's. The spectrum is of independent electrons on a finer mesh, with the empty bands raised by HSE06's shift. Tauc's line is fitted where α is 30,000 to 200,000 per cm, and no gap is given where it ends well below the cells' lowest transitions. The index is at 633 nm, from ε∞ in a finite field, with that spectrum's dispersion.", "check_against_measurements": {"summary": "Against measurements on dense films and bulk glasses of oxides and oxynitrides, this method's mean error, and its root-mean-square error in a change, were: density 1% low and 5% (45 cases); Young's modulus 18% low and 21% (29 cases); index 1% high and 3% (34 cases); dielectric constant κ 3% low and 37% (76 cases); Tauc gap 13% low and 23% (31 cases, and 1 with no value). Over amorphous materials of all sorts, they were 1% high and 2% for 50 bond lengths, and 1% high and 13% for 53 coordination numbers. No formation energy or thermal conductivity was compared.", "properties": {"density": {"bar": "met", "least_change_taken_as_resolved": "12%"}, "Young's modulus": {"bar": "missed, with an error in a change of 21% (23% among films), against a bar of 11% and 64% for predicting no change", "least_change_taken_as_resolved": "26%"}, "refractive index": {"bar": "missed, with an error in a change of 4.1% among films, against a bar of 3.5% and 19% for predicting no change", "least_change_taken_as_resolved": "7%"}, "dielectric constant κ": {"bar": "missed, with an error in a change of 37% (45% among films), against a bar of 15% and 90% for predicting no change", "least_change_taken_as_resolved": "57%"}, "Tauc gap": {"bar": "missed, with an error in a change of 23%, against a bar of 9% and 39% for predicting no change", "least_change_taken_as_resolved": "26%"}, "mean bond length": {"bar": "missed, with an error in a change of 2.7% among films, against a bar of 2% and 22% for predicting no change", "least_change_taken_as_resolved": "4%"}, "mean coordination number": {"bar": "missed, with an error in a change of 13% (15% among films), against a bar of 10% and 69% for predicting no change", "least_change_taken_as_resolved": "17%"}}}, "caution": "Some of these results are doubtful; see the notes after them.", "atoms_in_the_cell": {"Al": 32, "B": 11, "N": 13, "O": 45}, "density_g_per_cm3": 3.012, "youngs_modulus_gpa": 161.526, "mean_coordination": 4.14, "mean_bond_length_angstrom": 1.751, "formation_energy_ev_per_atom": -2.6, "static_dielectric_constant": 8.055, "refractive_index": 1.754, "tauc_gap_ev": 5.31, "bulk_modulus_gpa": 110.075, "shear_modulus_gpa": 64.331, "electronic_dielectric_constant": 3.022, "hse06_gap_between_levels_at_gamma_ev": 4.715, "failures": [], "structure_from_the_learned_potential": {"cubic_cell_side_angstrom": 10.143, "positions_angstrom": {"Al": [[5.329, 3.141, 2.155], [9.96, 3.63, 7.656], [5.803, 7.015, 7.988], [3.23, 9.447, 5.561], [8.587, 9.209, 1.902], [0.714, 3.295, 2.703], [7.488, 2.757, 6.038], [5.068, 4.025, 5.217], [4.692, 8.662, 0.406], [7.413, 9.17, 9.362], [7.768, 4.289, 3.351], [7.006, 6.586, 1.035], [1.346, 0.647, 4.389], [3.17, 2.259, 3.47], [0.915, 7.486, 5.297], [9.319, 0.919, 6.408], [1.11, 8.245, 1.127], [9.888, 5.33, 0.252], [3.003, 4.356, 8.011], [1.458, 0.082, 8.884], [9.616, 6.263, 3.021], [1.486, 7.301, 8.257], [7.274, 1.367, 3.586], [2.536, 5.508, 4.194], [8.087, 2.242, 9.099], [3.368, 1.774, 10.121], [5.867, 9.218, 3.496], [8.81, 6.523, 8.262], [4.408, 10.094, 8.229], [7.916, 5.632, 5.977], [2.277, 1.992, 6.456], [5.065, 7.069, 4.783]], "B": [[3.665, 8.668, 2.778], [3.28, 6.908, 6.823], [9.444, 8.938, 7.356], [6.876, 4.795, 9.323], [4.554, 5.72, 1.179], [5.533, 0.77, 5.818], [0.456, 0.926, 1.107], [2.483, 4.406, 0.608], [8.035, 7.601, 4.186], [0.509, 2.778, 0.29], [4.925, 2.502, 7.409]], "N": [[4.141, 3.568, 6.835], [0.097, 9.757, 1.439], [6.66, 7.754, 4.267], [6.976, 4.333, 5.115], [5.643, 8.699, 8.875], [8.668, 2.373, 7.347], [5.905, 1.963, 6.473], [3.053, 1.126, 4.958], [5.147, 6.965, 0.986], [8.011, 5.663, 9.807], [1.123, 4.032, 0.965], [4.039, 8.465, 4.162], [1.392, 1.488, 0.033]], "O": [[3.1, 3.7, 9.689], [1.555, 3.471, 7.356], [8.353, 1.739, 4.85], [7.285, 10.11, 2.618], [7.038, 2.822, 2.602], [2.607, 8.319, 2.034], [3.151, 5.431, 1.207], [7.329, 6.762, 7.142], [5.787, 5.428, 8.774], [1.466, 1.645, 2.949], [0.069, 10.1, 7.821], [0.119, 6.721, 1.372], [7.764, 0.671, 9.671], [2.865, 8.275, 7.086], [2.176, 3.858, 3.705], [8.715, 9.414, 6.25], [8.736, 8.338, 8.501], [3.944, 2.158, 1.648], [4.83, 9.908, 6.461], [4.342, 5.498, 4.35], [1.427, 9.117, 4.877], [9.172, 5.079, 7.068], [1.531, 8.509, 9.531], [0.645, 1.585, 5.699], [0.373, 6.077, 8.939], [5.928, 0.565, 4.511], [4.752, 3.01, 3.819], [2.627, 0.684, 7.663], [8.826, 6.603, 4.83], [8.936, 8.106, 3.252], [4.706, 6.838, 6.552], [1.067, 6.463, 3.821], [9.823, 2.125, 1.378], [2.904, 6.142, 8.064], [0.229, 7.708, 6.96], [2.377, 6.399, 5.781], [7.833, 5.808, 2.437], [9.715, 3.323, 9.448], [3.669, 10.077, 9.906], [4.725, 9.364, 2.097], [5.419, 4.679, 1.443], [6.898, 3.446, 9.429], [4.666, 1.804, 8.598], [9.548, 4.313, 3.318], [7.616, 8.271, 0.779]]}}, "structure_relaxed_by_dft": {"cubic_cell_side_angstrom": 10.128, "positions_angstrom": {"Al": [[5.319, 3.138, 2.142], [9.948, 3.627, 7.64], [5.786, 7.014, 7.979], [3.222, 9.421, 5.558], [8.58, 9.203, 1.888], [0.714, 3.287, 2.702], [7.483, 2.759, 6.028], [5.061, 4.028, 5.204], [4.676, 8.661, 0.415], [7.389, 9.162, 9.357], [7.755, 4.284, 3.33], [6.987, 6.576, 1.037], [1.34, 0.62, 4.359], [3.169, 2.249, 3.463], [0.863, 7.455, 5.277], [9.301, 0.912, 6.386], [1.114, 8.227, 1.13], [9.855, 5.31, 0.248], [3.0, 4.345, 7.998], [1.45, 0.078, 8.874], [9.607, 6.259, 3.003], [1.48, 7.285, 8.248], [7.258, 1.366, 3.573], [2.532, 5.499, 4.196], [8.081, 2.242, 9.087], [3.363, 1.771, 10.097], [5.867, 9.202, 3.496], [8.804, 6.513, 8.25], [4.387, 10.075, 8.216], [7.916, 5.643, 5.958], [2.263, 1.965, 6.433], [5.072, 7.056, 4.784]], "B": [[3.667, 8.657, 2.777], [3.27, 6.894, 6.814], [9.423, 8.915, 7.343], [6.86, 4.792, 9.314], [4.549, 5.729, 1.184], [5.532, 0.766, 5.816], [0.463, 0.926, 1.114], [2.475, 4.41, 0.607], [8.048, 7.617, 4.196], [0.508, 2.781, 0.289], [4.928, 2.501, 7.407]], "N": [[4.154, 3.572, 6.824], [0.111, 9.744, 1.454], [6.671, 7.739, 4.281], [6.974, 4.335, 5.099], [5.626, 8.694, 8.863], [8.662, 2.361, 7.335], [5.911, 1.953, 6.475], [3.045, 1.106, 4.938], [5.135, 6.973, 0.996], [7.999, 5.651, 9.801], [1.12, 4.027, 0.964], [4.051, 8.448, 4.155], [1.382, 1.493, 0.027]], "O": [[3.084, 3.692, 9.673], [1.556, 3.444, 7.336], [8.338, 1.737, 4.838], [7.284, 10.091, 2.616], [7.027, 2.82, 2.585], [2.611, 8.312, 2.027], [3.144, 5.431, 1.208], [7.314, 6.743, 7.14], [5.762, 5.439, 8.781], [1.471, 1.638, 2.932], [0.061, 10.086, 7.807], [0.119, 6.708, 1.356], [7.754, 0.675, 9.672], [2.857, 8.263, 7.086], [2.176, 3.848, 3.705], [8.692, 9.391, 6.224], [8.706, 8.326, 8.492], [3.93, 2.161, 1.641], [4.813, 9.892, 6.455], [4.334, 5.496, 4.341], [1.422, 9.078, 4.867], [9.157, 5.07, 7.054], [1.518, 8.496, 9.519], [0.642, 1.558, 5.672], [0.375, 6.056, 8.925], [5.922, 0.563, 4.502], [4.751, 3.005, 3.813], [2.616, 0.674, 7.648], [8.867, 6.623, 4.846], [8.941, 8.105, 3.241], [4.697, 6.829, 6.544], [1.077, 6.447, 3.793], [9.803, 2.126, 1.387], [2.898, 6.129, 8.06], [0.219, 7.691, 6.959], [2.353, 6.383, 5.776], [7.824, 5.816, 2.443], [9.688, 3.329, 9.435], [3.645, 10.056, 9.893], [4.734, 9.367, 2.097], [5.421, 4.686, 1.451], [6.878, 3.437, 9.389], [4.648, 1.793, 8.596], [9.535, 4.312, 3.309], [7.608, 8.255, 0.777]]}}, "notes_on_the_results": {"known_limit": "Over the 6 cells of amorphous Al₇₄B₂₆ oxynitride with 22% N, 5 of the 66 B atoms have only two neighbours. The learned potential's fast quench often leaves such atoms, so boron's coordination here, and the properties that depend on it, needn't be a real glass's."}, "run_times": ["melt and quench on the learned potential PET-MAD-S 1.6 (with VASP's single points, to correct its pressure), 6 runs (99 to 101 atoms): 5,616 to 7,744 s each on 4 vCPUs (AMD EPYC).", "r²SCAN+rVV10 relaxation in VASP, 6 runs (99 to 101 atoms): 137 to 426 s each on 16 vCPUs (AMD EPYC, Intel Xeon).", "r²SCAN response to a field in VASP, 4 runs (99 to 101 atoms): 534 to 1,086 s each on 16 vCPUs (AMD EPYC).", "r²SCAN+rVV10 force constants in VASP, 4 runs (99 to 101 atoms): 361 to 760 s each on 16 vCPUs (AMD EPYC, Intel Xeon).", "r²SCAN+rVV10 elastic constants in VASP, 6 runs (99 to 101 atoms): 496 to 1,030 s each on 16 vCPUs (AMD EPYC, Intel Xeon).", "HSE06 levels in VASP, 4 runs (99 to 101 atoms): 121 to 176 s each on 16 vCPUs (AMD EPYC).", "r²SCAN optical spectrum in VASP, 4 runs (99 to 101 atoms): 288 to 1,043 s each on 16 vCPUs (AMD EPYC, Intel Xeon)."]}